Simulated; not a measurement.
{"formula": "Al2GeO4F2", "space_group": "Pnma", "property": "point defect", "of": {"defect": "F on O's site", "site": ["O", "4c", 0.0345, 0.25, 0.2786]}, "method": {"name": "r²SCAN supercell at one k-point, searched from several starting structures in PBEsol, corrected for its size, and set against HSE06's band edges", "program": "VASP 6.6.1, with our DFT code for the band edges and the permittivity, and pydefect 0.10.1 for the correction"}, "notes": ["The remaining notes are on the crystal's structure and ground state.", "The gap in r²SCAN is typically 20 to 30% too narrow, by our tests."], "caution": "Some of these results are doubtful; see the notes after them.", "values": {"host_band_gap_eV": 6.47, "stable_charges": [1, 0, -1], "transition_levels": [{"charges": "+1/0", "above_valence_band_eV": 4.88, "below_conduction_band_eV": 1.59}, {"charges": "0/-1", "above_valence_band_eV": 5.2, "below_conduction_band_eV": 1.26}], "formation_energy_with_fermi_level_at_valence_band_top_eV": {"+1": -2.35, "0": 2.53, "-1": 7.74}, "formation_energy_with_fermi_level_in_mid_gap_eV": 0.89, "growth_for_these_energies": {"favours_the_defect": "most", "chemical_potentials_from_elements_at_0_K_eV": {"F": -3.63, "O": -2.73}, "in_equilibrium_with": ["elemental Ge", "solid AlF₃ from the Materials Project"]}, "opposite_growth": {"chemical_potentials_from_elements_at_0_K_eV": {"F": -3.18, "O": -1.1}, "in_equilibrium_with": ["O₂ gas at 1000 K and 1 bar", "solid Al₂GeO₅ (structure by analogy)"], "adds_to_formation_energy_eV": 1.18}, "unpaired_electrons": {"+1": 0, "0": 1, "-1": 0}, "capture_of_a_carrier": {"charge_before": 0, "captures": "hole", "zero_phonon_line_eV": 4.88, "relaxation_energy_eV": 2.13, "mean_phonon_energy_meV": 67, "huang_rhys_factor": 31.7, "classical_barrier_to_nonradiative_capture_eV": 0.89, "emission_peak_if_radiative_eV": 2.75, "emission_width_at_300_K_eV": 0.96}}, "structure": {"cell": {"a": 8.988, "b": 8.529, "c": 4.758}, "sites": [["Al", "8d", 0.131, 0.082, 0.093], ["Ge", "4c", 0.4399, 0.25, 0.9003], ["O", "4c", 0.0345, 0.25, 0.2786], ["O", "4c", 0.2462, 0.25, 0.9563], ["O", "8d", 0.0088, 0.5838, 0.2063], ["F", "8d", 0.249, 0.5534, 0.8959]], "relaxed_in": "r²SCAN", "starting_structure": "a measured one from the Crystallography Open Database"}, "ground_state": {"method": "r²SCAN", "program": "our DFT code", "energy_above_hull_meV_per_atom": 0, "magnetic_order": "none"}, "notes_on_the_results": {"notes": ["Charges from +1 to −1 were calculated, in a supercell of 72 atoms whose images lie 9.5 Å apart. There, at one mean-value k-point, away from Γ, VASP relaxed 13 defect structures with PBEsol, and then, with r²SCAN, the best at each charge that the defect held. A relaxation stops, often at its first step in the second functional, once it is predicted to gain under 4 meV more in the first or 8 meV in the second, and that gain is counted. One that runs out of steps may have up to 50 meV left. The size correction (after Kumagai and Oba) uses a static permittivity of 6.6 to 7.0 by axis. Of three sites it is on the one that is lowest at a charge of +1, by 0.13 and 0.17 eV in PBEsol. Its other charges were started only there, and on another site its levels may differ.", "Aligned by the mean electrostatic potential, HSE06's valence-band top lies 0.92 eV below r²SCAN's, and its conduction-band bottom 0.30 eV above r²SCAN's, whose gap is 5.25 eV with the supercell's settings. Unless it is said below, a deep level stays put while those edges move, so its depth changes by that edge's shift.", "At a charge of +1, it has 1 Ge at 1.89 Å and 2 Al at 2.08 Å, where O had 1 Ge at 1.75 Å and 2 Al at 1.89 Å. At a charge of 0, with one unpaired electron and 46% of the atoms' spin on one Ge, it has 2 Al at 1.85 Å and 1 Ge at 2.21 Å, where O had 1 Ge at 1.75 Å and 2 Al at 1.89 Å, and lies 0.3 Å off the site. At a charge of −1, it has 2 Al at 1.80 Å, where O had 1 Ge at 1.75 Å and 2 Al at 1.89 Å (of which 1 Ge is now 2.28 Å away), and lies 0.4 Å off the site, and one O atom has moved 0.8 Å away from the defect's site.", "At a charge of 0 the defect can capture a hole from the valence-band top, which frees 4.88 eV. The atoms then move, by 2.8 amu^½ Å in mass-weighted distance, and give 2.13 eV to phonons, so the emission peaks at 2.75 eV. Of that relaxation, 0.46 eV is the correction for the cell's size, mostly for the ions' polarisation beyond it. The motion and its forces are only those within the cell. By the forces that set off that motion, the phonons' mean energy is 67 meV, and so the Huang–Rhys factor is 32. That makes the band 0.89 eV wide at half its height in the cold, and 0.96 eV at 300 K. The two states' parabolas cross 0.89 eV up, which is the classical barrier to capture without light. Any error in HSE06's gap passes into these energies. Stiff modes rule the phonons' mean energy, so the Huang–Rhys factor is a lower bound. The hole is taken from its band's edge, though by this method it first traps itself in this crystal, by 0.92 eV, which would lower the zero-phonon line by as much. In our tests in GaN, this method's emission peaks were 0.15 to 0.9 eV too low.", "F₂ and O₂ are taken as no richer than at 1000 K and 1 bar, and all else is at 0 K. With the Fermi level less than 2.35 eV above the valence-band top its energy is below zero, so it would form until it had pushed the Fermi level back.", "Only the nearest neighbours are listed, so longer bonds may be left out. HSE06 often makes so wide a gap too narrow, by a few tenths of an eV or, in the widest, by over 2 eV, so levels may lie further from one edge or both than is given, and one just inside the true gap may be missed. The edges' error also passes into the formation energies of charged states, and of those with a shallow or localised carrier."], "on_the_method": {"known_error": "This sort of defect wasn't checked systematically, but donors' levels deeper than 0.1 eV were 0.4 eV from measured ones on average, and anion vacancies' 0.6 eV; formation energies were 0.5 eV off for Schottky and Frenkel pairs, nearly all in halides, and a like calculation of neutral oxygen vacancies was 0.8 eV off."}}, "run_times": {"this_property": ["Our DFT code, r²SCAN single point (36 atoms, 24 k-points): 13 s on 4 vCPUs (AMD EPYC).", "Our DFT code, HSE06 single point (36 atoms, 16 k-points): 64 s on 16 vCPUs (AMD EPYC).", "Our DFT code, r²SCAN single point with band energies (36 atoms, 54 k-points, bands at 4 k-points): 11 s on 16 vCPUs (AMD EPYC).", "Our DFT code, r²SCAN DFPT Γ-point phonons, permittivity and Born charges with their ground state (36 atoms, 24 k-points, further k-points of its own for the field's response): 81 s on 16 vCPUs (AMD EPYC).", "pydefect, finite-size charge corrections, 14 runs: 2 to 3 s each on 4 vCPUs (AMD EPYC), summing to 30 s.", "Its runs, timed or not, include those on the perfect crystal, and any on an element, but not those behind its hull of competing phases."]}}